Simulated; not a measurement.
{"formula": "WMn5", "space_group": "F-43m", "property": "altermagnetism and spin splitting", "method": {"name": "r²SCAN", "program": "dft", "known_error": "Its classing of a given order agreed with a second analysis for all 137 antiferromagnets in our tests, so it is as sure as the calculated order and structure."}, "notes": ["The values leave out spin–orbit coupling.", "The remaining notes are on the crystal's structure and ground state.", "r²SCAN can give a metal moments that are too large, or that the real one lacks, and can choose the wrong order.", "r²SCAN's large moments on Mn made several metals' volumes over 5% too large in our tests."], "caution": "The crystal's structure or ground state is in some doubt; see the notes after the results.", "values": {"is_altermagnet": false, "largest_spin_moment_within_a_sphere_μB": 3.64}, "structure": {"cell": {"a": 6.747}, "sites": [["W", "4a", 0, 0, 0], ["Mn", "4c", 0.25, 0.25, 0.25], ["Mn", "16e", 0.6234, 0.6234, 0.6234]], "relaxed_in": "r²SCAN", "starting_structure": "a calculated one from the Alexandria database"}, "ground_state": {"method": "r²SCAN", "program": "dft", "energy_above_hull_meV_per_atom": 147, "magnetic_order": "antiferromagnetic"}, "notes_on_the_results": {"notes": ["In the calculated order, spins are opposed in 2/3 of the Mn2–Mn2 pairs at 2.35 Å and in none at 2.42 Å. An element's sites are numbered as they come in the structure. The real crystal's pattern can be another.", "It isn't an altermagnet, since a translation takes one spin's atoms to the other's, which makes the two spins' bands the same at every k-point. None of the orders that were searched is one.", "The remaining notes are on the crystal's structure and ground state.", "In its magnetic order, a distortion strains the crystal by up to 1.3% and shifts atoms by up to 0.04 Å, which is averaged out in the structure that is given."]}}